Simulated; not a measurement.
{"formula": "KLiYF5", "space_group": "P2_1/c", "property": "point defect", "of": {"defect": "K vacancy"}, "method": {"name": "r²SCAN supercell at one k-point, searched from several starting structures in PBEsol, corrected for its size, and set against HSE06's band edges", "program": "VASP 6.6.1, with our DFT code for the band edges and the permittivity, and pydefect 0.10.1 for the correction"}, "notes": ["Charges from +1 to −1 were calculated, in a supercell of 96 atoms whose images lie 10.6 Å apart. There, at one mean-value k-point, away from Γ, VASP relaxed six defect structures with PBEsol, and then, with r²SCAN, the best at each charge that the defect held. A relaxation stops, often at its first step in the second functional, once it is predicted to gain under 4 meV more in the first or 8 meV in the second, and that gain is counted. One that runs out of steps may have up to 50 meV left. The size correction (after Kumagai and Oba) uses a static permittivity of 6.5 to 6.7 by axis.", "The remaining notes are on the crystal's structure and ground state.", "The gap of a halide in r²SCAN is typically 25 to 35% too narrow, by our tests."], "caution": "Some of these results are doubtful; see the notes after them.", "structure": {"cell": {"a": 6.447, "b": 11.697, "c": 6.269, "beta": 113.58}, "sites": [["K", "4e", 0.0551, 0.1508, 0.0408], ["Li", "4e", 0.4394, 0.745, 0.5391], ["Y", "4e", 0.3176, 0.5026, 0.18], ["F", "4e", 0.044, 0.5095, 0.8249], ["F", "4e", 0.276, 0.6966, 0.2218], ["F", "4e", 0.2908, 0.175, 0.7834], ["F", "4e", 0.3345, 0.5331, 0.549], ["F", "4e", 0.4619, 0.1058, 0.4627]], "relaxed_in": "r²SCAN", "starting_structure": "a measured one from the Crystallography Open Database"}, "values": {"stable_charges": null, "transition_levels": null, "formation_energy_with_fermi_level_at_valence_band_top_eV": null, "formation_energy_with_fermi_level_in_mid_gap_eV": null}, "ground_state": {"method": "r²SCAN", "program": "our DFT code", "energy_above_hull_meV_per_atom": 0, "magnetic_order": "none"}, "notes_on_the_results": {"notes": ["The band edges are HSE06's, by our DFT code, 9.6 eV apart. Aligned by the mean electrostatic potential, HSE06's valence-band top lies 1.06 eV below r²SCAN's, and its conduction-band bottom 0.31 eV above r²SCAN's, whose gap is 8.19 eV with the supercell's settings. Unless it is said below, a deep level stays put while those edges move, so its depth changes by that edge's shift.", "The defect's levels aren't settled, since at a charge of +1 a run didn't finish or didn't settle.", "The study goes on without counting those runs of the defect, so none of the numbers below is settled. As the Fermi level rises through the gap, the defect's charge goes from 0 to −1. (0/−1) lies 2.82 eV above the valence-band top and 6.74 eV below the conduction-band bottom: its hole traps itself on a pair of F that were 2.71 Å apart. That comes from the closed shell's own orbital, counted from the band edge, which avoids the self-interaction that spreads such a carrier. This level moves with that edge, so HSE06's shift is no part of its depth.", "At a charge of −1, its 9 nearest F (at first 2.61 to 3.10 Å away) move about 0.1 Å outwards. At a charge of 0 the defect has the trapped hole. It is shared by two F, which close from 2.71 to 1.97 Å and hold 55% and 43% of its orbital.", "Formation energy, not settled: −0.87 eV with the Fermi level in mid-gap (1.09 eV at the valence-band top and −5.65 eV at the conduction-band bottom), under the conditions of growth that favour the defect most, with a chemical potential, counted from the element at 0 K, of −4.96 eV for K, in equilibrium with F₂ gas at 1000 K and 1 bar, solid LiF from the Materials Project and solid KY₂F₇ from the Materials Project. Under the conditions that favour it least, it costs 4.96 eV more. Where the energy is below zero, the defect would form until it had moved the Fermi level.", "At a charge of 0 the defect can capture an electron from the conduction-band bottom, which frees 6.74 eV. Its luminescence isn't settled, since its levels aren't, so these numbers are only for information. The atoms then move, by 5.8 amu^½ Å in mass-weighted distance, and give 3.14 eV to phonons, so the emission peaks at 3.60 eV. Of that relaxation, 0.57 eV is the correction for the cell's size, mostly for the ions' polarisation beyond it. The motion and its forces are only those within the cell. By the forces that set off that motion, the phonons' mean energy is 50 meV, and so the Huang–Rhys factor is 63. That makes the band 0.93 eV wide at half its height in the cold, and 1.08 eV at 300 K. The two states' parabolas cross 1.0 eV up, which is the classical barrier to capture without light. Any error in HSE06's gap passes into these energies.", "At a charge of +1 at least one starting structure didn't settle, or rearranged the whole cell, and is left out."], "on_the_method": {"known_error": "This sort of defect wasn't checked systematically, but donors' levels deeper than 0.1 eV were 0.4 eV from measured ones on average, and anion vacancies' 0.6 eV; formation energies were 0.5 eV off for Schottky and Frenkel pairs, nearly all in halides, and a like calculation of neutral oxygen vacancies was 0.8 eV off."}}, "run_times": {"this_property": ["Our DFT code, r²SCAN single point (32 atoms, 24 k-points): 24 s on 4 vCPUs (Intel Xeon).", "Our DFT code, HSE06 single point with band energies (32 atoms, 12 k-points, bands at 3 k-points): 2.0 min on 16 vCPUs (Intel Xeon).", "Our DFT code, r²SCAN single point with band energies (32 atoms, 48 k-points, bands at 4 k-points): 14 s on 16 vCPUs (Intel Xeon).", "Our DFT code, r²SCAN DFPT Γ-point phonons, permittivity and Born charges with their ground state (32 atoms, 24 k-points, further k-points of its own for the field's response): 87 s on 16 vCPUs (AMD EPYC).", "pydefect, finite-size charge corrections, 13 runs: 2 to 3 s each on 4 vCPUs (AMD EPYC), summing to 31 s.", "Its runs, timed or not, include those on the perfect crystal, and any on an element, but not those behind its hull of competing phases."]}}